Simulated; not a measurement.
{"formula": "LiSrAl3N4", "space_group": "P-1", "property": "relaxed structure and ground state", "method": {"name": "revPBE+D3", "program": "dft", "in_general": "The crystal is relaxed with density functional theory in a plane-wave PAW code, using revPBE+D3, with spin. That is revPBE, a GGA functional, with the D3(BJ) correction for dispersion forces. DFT starts from a learned potential's guess (PET-MAD or PET-OMat) where that lies near the starting structure, and from the starting structure too where the guess goes far. A few collinear magnetic orders are tried wherever a moment survives, and the relaxation keeps the starting symmetry unless such an order lowers it. All this is at 0 K, for perfectly ordered crystals, without zero-point energy, spin–orbit coupling or a Hubbard U."}, "values": {"volume_Å3_per_atom": 11.26, "density_g_per_cm3": 3.79, "formation_energy_eV_per_atom": -1.234, "band_gap_eV": 2.97, "least_direct_gap_eV": 3.24, "magnetic_order": "none"}, "structure": {"cell": {"a": 5.799, "b": 7.425, "c": 9.867, "alpha": 83.43, "beta": 76.76, "gamma": 79.53}, "sites": [["Li", "2i", 0.0327, 0.176, 0.387], ["Li", "2i", 0.2914, 0.3198, 0.8548], ["Sr", "2i", 0.4783, 0.1158, 0.1283], ["Sr", "2i", 0.4968, 0.3666, 0.3723], ["Al", "2i", 0.0305, 0.938, 0.1253], ["Al", "2i", 0.0506, 0.4532, 0.6242], ["Al", "2i", 0.0599, 0.7019, 0.8683], ["Al", "2i", 0.3179, 0.0577, 0.5996], ["Al", "2i", 0.3247, 0.5602, 0.1017], ["Al", "2i", 0.33, 0.7942, 0.3524], ["N", "2i", 0.1191, 0.4148, 0.2214], ["N", "2i", 0.1307, 0.1455, 0.9939], ["N", "2i", 0.1494, 0.6348, 0.4729], ["N", "2i", 0.1557, 0.9076, 0.7376], ["N", "2i", 0.3057, 0.7918, 0.166], ["N", "2i", 0.3305, 0.2954, 0.6457], ["N", "2i", 0.3373, 0.0272, 0.4096], ["N", "2i", 0.3465, 0.5665, 0.9071]], "relaxed_in": "revPBE+D3", "starting_structure": "a calculated one from the Materials Project", "before_relaxation": {"space_group": "P-1", "cell": {"a": 5.885, "b": 7.531, "c": 9.998, "alpha": 83.58, "beta": 76.82, "gamma": 79.55}, "sites": [["Li", "2i", 0.0327, 0.1745, 0.3875], ["Li", "2i", 0.2906, 0.3201, 0.8559], ["Sr", "2i", 0.4762, 0.1165, 0.1283], ["Sr", "2i", 0.4975, 0.3653, 0.3737], ["Al", "2i", 0.0309, 0.9382, 0.1246], ["Al", "2i", 0.052, 0.4543, 0.6234], ["Al", "2i", 0.0642, 0.7037, 0.867], ["Al", "2i", 0.3211, 0.0572, 0.6], ["Al", "2i", 0.3244, 0.559, 0.1023], ["Al", "2i", 0.3319, 0.7915, 0.3521], ["N", "2i", 0.1137, 0.4163, 0.2202], ["N", "2i", 0.1263, 0.1449, 0.9961], ["N", "2i", 0.1512, 0.6319, 0.4711], ["N", "2i", 0.1591, 0.9097, 0.7389], ["N", "2i", 0.302, 0.7906, 0.1673], ["N", "2i", 0.3308, 0.2953, 0.644], ["N", "2i", 0.338, 0.0226, 0.4116], ["N", "2i", 0.3492, 0.5691, 0.9077]]}}, "notes_on_the_results": {"notes": ["Relaxed LiSrAl₃N₄: space group P-1, 36 atoms in the primitive cell, 11.26 Å³ per atom, 3.79 g/cm³", "Neighbours: Li1 and Li2 have 4 N (3 at 1.95 to 2.06 and 1 at 2.30 to 2.31 Å) [LiN₄, with angles of 89 to 122°]. Sr1 and Sr2 have 8 N at 2.62 to 2.94 Å [SrN₈ cube; more N from 3.55 Å]. Al1 and Al4 have 4 N at 1.85 to 1.98 Å and 2 Al at 2.62 to 2.64 Å [AlN₄, with angles of 93 to 120°]. Al2, Al3, Al5 and Al6 have 4 N at 1.86 to 1.96 Å and 1 Al at 2.62 to 2.64 Å [AlN₄, with angles of 94 to 119°]. N1 and N5 have 3 Al at 1.86 to 1.89 Å, 1 Li at 2.30 to 2.31 Å and 2 Sr at 2.72 to 2.94 Å. N2, N3, N4, N6, N7 and N8 have 3 Al at 1.85 to 1.98 Å, 1 Li at 1.95 to 2.06 Å and 2 Sr at 2.62 to 2.84 Å. The shortest Li–Al distance is 2.68 Å, Sr–Al 3.08 Å, Sr–Sr 3.16 Å, Li–Sr 3.20 Å and Li–Li 3.25 Å.", "Formation energy: −1.234 eV per atom, from bcc Li (space group Im-3m), fcc Sr (space group Fm-3m), fcc Al (space group Fm-3m) and N₂ molecules.", "Magnetism: no moments survive from a start with parallel spins.", "Band gap (revPBE+D3): 2.97 eV, indirect, from a point near k = (0.13, 0.32, 0.5) to the zone-boundary point k = (0.5, 0.5, 0.5). The least direct gap is 3.24 eV, at a point near k = (0.24, 0.39, 0.55). Here k is in the reciprocal axes of the conventional cell."]}, "run_times": {"this_calculation": ["The learned potential PET-MAD, first guess at the structure, which DFT may not use (36 atoms): 16 s on 4 vCPUs (AMD EPYC).", "revPBE+D3 single point, 2 runs (36 atoms): 11 s (24 k-points, spin-polarised) and 19 s (108 k-points) on 16 vCPUs (AMD EPYC).", "revPBE+D3 relaxation (36 atoms, 24 k-points, 6 steps): 7 s on 16 vCPUs (AMD EPYC).", "revPBE+D3 single point with band energies, 4 runs (36 atoms, 30 k-points): from 6 s (bands at 15 k-points) to 16 s (bands at 44 k-points) on 16 vCPUs, summing to 47 s.", "s-dftd3, D3 dispersion energies at several volumes (36 atoms): 1 s on 4 vCPUs (AMD EPYC).", "Together these used 24 vCPU-minutes."]}}